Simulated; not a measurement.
{"formula": "ScHfZnAl", "space_group": "P4mm", "property": "optical response and colour of a metal", "method": {"name": "r²SCAN", "program": "dft", "known_error": "In our tests on 21 metals, its reflectance near 633 nm missed the measured one by 4 percentage points in the median, but by 19 to 28 in copper, TiN and AuAl₂, and in an earlier test by 38 in VN."}, "notes": ["The spectrum is that of independent particles, without local fields or spin–orbit coupling. The free electrons' damping isn't calculated, but taken as 0.1 eV. The transitions between bands are smeared by 0.1 eV, and their lifetimes, which would smooth peaks and dips, are left out.", "A reflectance is a flat surface's at normal incidence, and the colour is that of its mirror reflection in daylight. They and ε are means over polarisations. The film is free-standing and has that mean ε, and the sunlight is AM1.5G. The sphere is far smaller than the wavelength, and a value for a range is a mean over photon energy.", "These are the figures of the magnetic order that is given, and can change much with that order. The plasma energy and colour can be far off if the moments are false.", "The lowest plasmon is taken as the first energy at which ε₁ rises through zero with an ε₂ under 2, or under 5 if that zero is sharp. The strongest peak of energy loss can lie far higher. Over 8 eV ε₁ often grazes zero, so the plasmon can be many eV wide, and another zero could have counted. Its energy hasn't been tested against measurement."], "caution": "The crystal's structure or ground state is in some doubt; see the notes after the results.", "values": {"unscreened_plasma_energy_of_free_electrons_eV": 2.56, "least_unscreened_plasma_energy_over_polarisations_eV": 2.0, "polarisation_of_plasmon_and_onset": "across c", "lowest_plasmon_eV": 15.29, "interband_onset_eV": null, "reflectance_percent": {"450 nm": 57, "550 nm": 57, "633 nm": 57, "650 nm": 58}, "permittivity_at_633_nm": {"ε1": 1.1, "ε2": 26}, "interband_ε2": {"0.5 eV": 43, "0.75 eV": 28, "1 eV": 25, "1.25 eV": 30, "1.5 eV": 32, "2 eV": 25, "3 eV": 14, "5 eV": 6.1}, "colour_CIELAB": {"L*": 80, "a*": 0, "b*": 0, "C*": 1}, "sunlight_absorbed_by_an_opaque_piece_percent": 44, "daylight_through_a_10_nm_film_percent": 19, "width_of_hyperbolic_range_eV": 0.0, "absorption_of_a_small_sphere_in_water_um2_per_um3": {"400 to 700 nm": 13, "700 to 1350 nm": 3.7}, "mean_interband_ε2_from_800_to_2500_nm": 30}, "structure": {"cell": {"a": 3.257, "c": 6.927}, "sites": [["Sc", "1a", 0, 0, 0], ["Hf", "1a", 0, 0, 0.4832], ["Zn", "1b", 0.5, 0.5, 0.24], ["Al", "1b", 0.5, 0.5, 0.7385]], "relaxed_in": "r²SCAN", "starting_structure": "a calculated one from the Alexandria database"}, "ground_state": {"method": "r²SCAN", "program": "dft", "energy_above_hull_meV_per_atom": 74, "magnetic_order": "ferromagnetic", "kind_of_order_is_decided_in_this_method": false}, "notes_on_the_results": {"notes": ["The free electrons' plasma energy is 2.56 eV (2.8 across c and 2.0 along c). The plasmon is given for light polarised across c, where the crystal conducts best. That polarisation's ε₁ first rises through zero at 0.62 eV, but with an ε₂ of 38 that is too damped to count as a plasmon. The lowest zero that is sharp, or has little loss, is the plasmon at 15.29 eV.", "Up to 8 eV, the mean ε₂ of the transitions between bands has local peaks of 33 at 1.6 eV and 8.8 at 7.1 eV. For light polarised across c, the ε₂ of the transitions between bands is already over 1 at 0.3 eV, the lowest energy that is looked at, so no onset is given. A clear window, in which it stays under 1 just above the plasmon, is looked for only where the plasmon lies under 5 eV.", "At 633 nm, by axis, ε is 2.2 + 25i across c and −1.2 + 27i along c. Depending on the polarisation, it reflects 56% across c and 59% along c, a contrast of 4 points by the unrounded values.", "The absorption of a small sphere of it in water has no strong, clear peak between 0.5 and 5 eV, but rises to 82 μm² per μm³ by 5 eV. The sphere's plasmon needs ε₁ near −3.5 and a small ε₂.", "From 6.30 eV to 6.95 eV, ε₁ is negative for one polarisation and positive for another, and that is the widest of several such stretches. But to count as hyperbolic it has to be larger in size than ε₂ in both, and no such range is 0.05 eV wide. Within that stretch it comes nearest at 6.68 eV, where ε is 0.35 + 6.9i across c and −1.5 + 7.9i along c.", "The remaining notes are on the crystal's structure and ground state.", "The magnetic order is undecided, since the lowest states are too close to rank with confidence. DFT often gives a metal weak moments that the real one lacks, so this one's may not be real."]}, "run_times": {"this_property": ["r²SCAN single point with independent-particle optics (4 atoms, 2,800 k-points, 700-point k-mesh for the optics, 60 bands, k·p interpolation between the k-points, spin-polarised): 91 s on 4 vCPUs (AMD EPYC)."]}}